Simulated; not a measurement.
{"formula": "LuVF6", "space_group": "C2/m", "property": "magnetic ground state among collinear orders", "method": {"name": "r²SCAN+U (U = 1 eV on V)", "program": "dft", "known_error": "On oxides and halides with a U in our tests, it told rightly whether a magnet has a net moment or is an antiferromagnet in 158 of 184, missed measured ordered moments by 0.3 μB on average, and gave an order to 10 of 11 that really have none. Its competing phases and elements may have used any of our builds. Put on one zero, their energies agreed within 0.13 meV per atom in nine of ten, but about one magnetic run in fifty ended in another state."}, "notes": ["The moments are spins alone, and a site's is that within a sphere whose radius is about 0.4 of its atom's shortest bond.", "In our tests on five chlorides and bromides, the gap in r²SCAN with a U was up to 1.5 eV too narrow. We have tested no fluoride, whose gap may be several eV too narrow."], "caution": "Some of these results are doubtful; see the notes after them.", "values": {"magnetic_order": "ferromagnetic", "kind_of_order_is_decided_in_this_method": false, "net_moment_μB_per_formula_unit": 2.0, "magnetisation_T": 0.18, "site_moments_μB": {"V": 1.55}, "list_of_orders": [{"order": "spins opposed in none of the V–V pairs at 5.63 Å, all at 5.67 Å and none at 5.76 Å", "energy_meV_per_magnetic_atom": -0.2}, {"order": "spins opposed in none of the V–V pairs at 5.63 Å, half at 5.67 Å and all at 5.76 Å", "energy_meV_per_magnetic_atom": -0.2}, {"order": "spins opposed in all of the V–V pairs at 5.63 Å, half at 5.67 Å and none at 5.76 Å", "energy_meV_per_magnetic_atom": -0.2}, {"order": "spins opposed in all of the V–V pairs at 5.63 Å, half at 5.67 Å and all at 5.76 Å", "energy_meV_per_magnetic_atom": -0.1}, {"order": "parallel spins", "energy_meV_per_magnetic_atom": 0}]}, "structure": {"cell": {"a": 9.748, "b": 5.762, "c": 5.627, "beta": 125.08}, "sites": [["Lu", "2a", 0, 0, 0], ["V", "2d", 0, 0.5, 0.5], ["F", "4i", 0.262, 0, 0.3347], ["F", "8j", 0.0365, 0.2617, 0.7743]], "relaxed_in": "r²SCAN+U (U = 1 eV on V)", "starting_structure": "a calculated one from the Alexandria database"}, "ground_state": {"method": "r²SCAN+U", "program": "dft", "energy_above_hull_meV_per_atom": 39}, "notes_on_the_results": {"notes": ["By their coarse meshes of k-points, the list's energies can be several meV off.", "The lowest orders that were compared lie within 1 meV per magnetic atom of each other, so in this method the crystal would order only below about 10 K, if at all, unless other pairs of spins couple more strongly.", "The magnetic order is undecided, since the lowest states are too close to rank with confidence. One of them has opposed spins and no net moment, and the values are for another.", "No state is clearly lower than this one, of those found from seven collinear starts. The list's distances and energies, per V, are from rougher runs with fewer k-points, on the structure relaxed from parallel spins. With the full k-points, and relaxed only where that promised a gain, the best other state lies 0.2 meV per V lower. That is so slight that parallel spins are shown by convention. The gap depends on the order: in r²SCAN+U and on the same k-points, another state, with opposed spins and no net moment, has a gap that is 0.09 eV wider. The list leaves out the state without moments, which lies at +2172.", "The electrons with a U may settle in several states, and this is the lowest that a search found in this cell."]}}